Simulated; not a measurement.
{"formula": "Sc2ZrN2", "space_group": "Immm", "property": "vacancy", "of": {"defect": "N vacancy", "charge": 0}, "method": {"name": "r²SCAN supercell, relaxed in a fixed cell", "program": "dft", "known_error": "In 25 pure metals the vacancy's energy was 0.3 eV from the measured one on average and up to 1.1 eV off; no alloy or metallic compound was checked, and of magnetic compounds only two oxides, whose O vacancies were 0.3 and 0.9 eV too high."}, "notes": ["It is in a supercell of 50 atoms that repeats every 9.5 Å.", "In the compound the chemical potential of N is at most its element's, and wherever it is lower, the vacancy costs less by as much."], "values": {"formation_energy_with_its_atom_put_in_its_element_eV": 4.7, "the_same_with_no_atom_moved_eV": 4.9, "element_as": "N₂ molecules", "change_of_net_moment_muB": 0.0}, "structure": {"cell": {"a": 3.223, "b": 4.477, "c": 9.833}, "sites": [["Sc", "4i", 0, 0, 0.3174], ["Zr", "2a", 0, 0, 0], ["N", "4j", 0.5, 0, 0.1652]], "relaxed_in": "r²SCAN", "starting_structure": "a calculated one from the Alexandria database"}, "ground_state": {"method": "r²SCAN", "program": "dft", "energy_above_hull_meV_per_atom": 68, "magnetic_order": "none"}, "notes_on_the_results": {"notes": ["Relaxing moves the nearest atoms: 4 Sc by 0.07 Å outwards on average; 2 Zr by 0.07 Å outwards.", "A learned potential (PET-OMat) gave DFT its first guess, and found no other low minimum by pushing the atoms around this vacancy."]}, "run_times": {"this_property": ["The learned potential PET-OMat, relaxations of a supercell with a vacancy (49 atoms, 1 defect position): 32 s on 16 vCPUs (AMD EPYC).", "r²SCAN relaxation in a fixed cell, 2 runs (3×3×3 k-mesh, 4 steps): 37 s (50 atoms) and 38 s (49 atoms) on 16 vCPUs (AMD EPYC).", "r²SCAN single point, 5 runs: from 17 s (5 atoms, 2,160 k-points) to 2.6 min (49 atoms, 216 k-points) on 16 vCPUs (AMD EPYC), summing to 7.0 min.", "r²SCAN single point (5 atoms, 270 k-points): 9 s on 4 vCPUs (AMD EPYC).", "Together these used 2.3 vCPU-hours.", "Its runs, timed or not, include those on the perfect crystal, but not any shared ones behind its element's energy."]}}